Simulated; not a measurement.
{"formula": "Na2CrVSe4", "space_group": "P2/m", "property": "effective masses", "method": {"name": "r²SCAN without spin–orbit coupling or phonons, as the bare bands' conductivity masses, averaged over each edge's carriers at 300 K", "program": "The DFT code and BoltzTraP2 26.3.1", "known_error": "We have no test on magnets, whose masses depend strongly on the functional."}, "notes": ["A carrier's mass is the harmonic mean over directions.", "The distance to the next band is the least at one k-point, among the states within 0.1 eV of the edge.", "A density-of-states mass is that of one band with both spins which would hold as many carriers.", "The moments are held in their order, which a real crystal may have lost at 300 K. Another order, even of nearly the same energy, can halve or double a heavy mass.", "Coordinates of k are in the reciprocal axes of the conventional cell.", "The remaining notes are on the crystal's structure and ground state.", "r²SCAN can choose the wrong magnetic order, or give one to a crystal that really has none."], "caution": "Some of these results are doubtful; see the notes after them.", "values": {"electron_mass_mₑ": 0.58, "electron_masses_by_direction_mₑ": {"along a": 0.34, "along b": 0.44, "normal to the ab plane": 35}, "electron_density_of_states_mass_mₑ": 0.71, "effective_density_of_conduction_states_at_300_K_per_cm3": 1.5e+19, "conduction_bottom_at": "Γ", "distance_to_the_next_conduction_band_of_its_spin_eV": 1.6, "distance_to_the_conduction_bottom_of_the_other_spin_eV": 1.11, "hole_mass_mₑ": 2.0, "hole_masses_by_direction_mₑ": {"along b": 1.6, "at 6° from a": 1.7, "at 6° from the normal to the ab plane": 3.5}, "hole_density_of_states_mass_mₑ": 3.8, "effective_density_of_valence_states_at_300_K_per_cm3": 1.9e+20, "valence_top_at": "near k = (0.21, 0.13, 0.35)", "distance_to_the_next_valence_band_of_its_spin_eV": 0.03, "distance_to_the_valence_top_of_the_other_spin_eV": 0.19}, "structure": {"cell": {"a": 6.544, "b": 3.739, "c": 7.155, "beta": 107.68}, "sites": [["Na", "1a", 0, 0, 0], ["Na", "1e", 0.5, 0.5, 0], ["Cr", "1f", 0, 0.5, 0.5], ["V", "1g", 0.5, 0, 0.5], ["Se", "2m", 0.2316, 0, 0.7048], ["Se", "2n", 0.2622, 0.5, 0.294]], "relaxed_in": "r²SCAN", "starting_structure": "a calculated one from the Alexandria database"}, "ground_state": {"method": "r²SCAN", "program": "dft", "energy_above_hull_meV_per_atom": 1, "magnetic_order": "ferromagnetic", "kind_of_order_is_decided_in_this_method": false}, "notes_on_the_results": {"notes": ["HSE06 puts the valence top at Γ, so the holes' masses may differ from these.", "The gap of these bands, 0.12 eV, is well under HSE06's, 1.05, but HSE06 can overstate the gaps of such compounds, so either may be the nearer.", "The real crystal may be a metal, without these band edges.", "The remaining notes are on the crystal's structure and ground state.", "The magnetic order is undecided, since the lowest states are too close to rank with confidence.", "The gap depends on the order: in r²SCAN and on the same k-points, another state, with opposed spins and no net moment, has a gap that is 0.08 eV wider.", "Calculated moments can open a gap as narrow as this crystal's in one that is really a metal, as r²SCAN's do in TaSe₂, though a real gap may also be wider."]}, "run_times": {"this_property": ["r²SCAN single point with band energies, 6 runs (8 atoms, 240 k-points, spin-polarised): from 10 s (bands at 91 k-points) to 32 s (bands at 320 k-points) on 16 vCPUs, summing to 98 s.", "BoltzTraP2, band interpolation and Boltzmann transport (8 atoms, 6 bands, 601 irreducible k-points): 7 s on 4 vCPUs (AMD EPYC).", "Together these used 27 vCPU-minutes."]}}